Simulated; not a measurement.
{"formula": "Ta2Pt3S8", "space_group": "Pbam", "property": "band gap under pressure", "method": {"name": "r²SCAN, from cells of slightly less and more volume with the shape and atoms relaxed, at 0 K", "program": "dft", "known_error": "In our tests of r²SCAN on nine mostly stiff crystals without moments, the gap's dE/d ln V was on average 1.0 eV from the measured one and its dE/dP 7 meV per GPa, though a soft crystal's error per GPa can be many times that."}, "notes": ["The slopes leave out spin–orbit coupling, which can change them."], "values": {"gap_slope_with_pressure_meV_per_GPa": -86.2, "gap_slope_with_log_volume_eV": 2.52, "least_direct_gap_slope_with_log_volume_eV": 1.91, "hydrostatic_bulk_modulus_GPa": 29.2}, "structure": {"cell": {"a": 10.618, "b": 14.634, "c": 3.46}, "sites": [["Pt", "2a", 0, 0, 0], ["Pt", "4g", 0.1416, 0.2751, 0], ["Ta", "4h", 0.199, 0.8761, 0.5], ["S", "4g", 0.0321, 0.8427, 0], ["S", "4g", 0.2204, 0.9982, 0], ["S", "4h", 0.0703, 0.372, 0.5], ["S", "4h", 0.2362, 0.7107, 0.5]], "relaxed_in": "r²SCAN", "starting_structure": "a calculated one from the Materials Project"}, "ground_state": {"method": "r²SCAN", "program": "dft", "energy_above_hull_meV_per_atom": 0, "band_gap_eV": 0.89, "band_gap_with_spin_orbit_eV": 0.8, "magnetic_order": "none"}, "notes_on_the_results": {"notes": ["With 2% less and more volume (steps of 0.02 in ln V), and the shape and atoms relaxed, the pressure changes by +0.62 and −0.55 GPa, which is a bulk modulus of 29.2 GPa. Each 1% of volume changes a by 0.55%, b by 0.34% and c by 0.11%.", "The r²SCAN gap changes by −49 meV when squeezed and by +51 meV when stretched, so dE/d ln V is 2.52 eV and dE/dP is −86.2 meV per GPa.", "The least direct gap changes by −37 meV when squeezed and by +39 meV when stretched, so its dE/d ln V is 1.91 eV and its dE/dP is −65.4 meV per GPa.", "The remaining notes are on the crystal's structure and ground state.", "At its size, the gap in r²SCAN is typically 20 to 40% too narrow, by our tests, and can be under half the real one."]}, "run_times": {"this_property": ["r²SCAN relaxation in a fixed cell, 6 runs (26 atoms, 84 k-points): from 33 s (4 steps) to 66 s (5 steps) on 16 vCPUs (AMD EPYC), summing to 4.6 min.", "r²SCAN single point with band energies, 3 runs (26 atoms, 60 k-points, bands at 54 k-points): 21 to 22 s each on 16 vCPUs (AMD EPYC), summing to 65 s.", "Together these used 91 vCPU-minutes."]}}